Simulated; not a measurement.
{"formula": "InOF", "space_group": "Fddd", "property": "core-level shift in X-ray photoemission", "of": {"line": "F 1s", "reference": "LiF, in space group 225"}, "method": {"name": "r²SCAN without spin–orbit coupling, with a core electron taken out of one atom in a supercell of 48 atoms, and the valence electrons relaxed (ΔSCF). Our own script subtracts the reference crystal's result", "program": "VASP 6.6.1, with our DFT code and pydefect 0.10.1 for a charged supercell's images", "known_error": "We have set no line of F against a measurement. Counted from the valence band's top, O's line in four ionic oxides came out 1.1 to 1.4 eV too high in our tests, and any such error in the reference's line makes this shift too low, unless this crystal shares it."}, "notes": ["The hole leaves the supercell charged. The screening part includes a correction of +0.70 eV for its periodic images, with the electrons' permittivity of 3.4 to 3.5 that our DFT code gives in r²SCAN.", "Counted from the valence band's top, as the known error's measurements of such crystals are too, a shift tells as much of that top as of the atom's charge. Counted from the Fermi level, as most spectra are, the line would lie higher by up to that top's real distance from the conduction band. The top is r²SCAN's, whose error differs between kinds of state, so a small shift between two crystals with unlike tops may be the functional's.", "The reference is counted from its valence band's top, so the shift is higher than it would be from its Fermi level, by up to its gap. The reference's hole is corrected for its periodic images, and that is subtracted with it.", "A positive shift is a higher binding energy than the reference's. The initial-state part is from the level's depth in the ground state, and the screening part is positive where the hole is screened less well than in the reference. Satellites, vibrations and surfaces are left out.", "The level's depth is from the crystal's own cell, and the screening part from two runs of the supercell with the same settings, with the hole and without. There the hole's atom is a species of its own, and the others may have softer PAW files.", "The reference was calculated at its measured structure.", "The remaining notes are on the crystal's structure and ground state.", "The gap of an oxide of Zn, Cd, In or tetravalent Sn in r²SCAN is often half the real one."], "structure": {"origin_choice": 2, "cell": {"a": 7.06, "b": 8.392, "c": 10.225}, "sites": [["In", "16f", 0.125, 0.4246, 0.125], ["O", "16g", 0.125, 0.125, 0.4884], ["F", "16c", 0, 0, 0]], "relaxed_in": "r²SCAN", "starting_structure": "a measured one from the Crystallography Open Database"}, "values": {"binding_energy_shift_eV": 0.83, "initial_state_part_eV": 2.25, "screening_part_eV": -1.41, "counted_from": "the valence band's top", "reference_counted_from": "the valence band's top"}, "ground_state": {"method": "r²SCAN", "program": "our DFT code", "energy_above_hull_meV_per_atom": 0, "magnetic_order": "none"}, "notes_on_the_results": {"notes": ["Only the shift is given, since we have no measured line of the reference to set a scale."]}, "run_times": {"this_property": ["Our DFT code, r²SCAN DFPT permittivity and Born charges with their ground state (12 atoms, 128 k-points, 128-point k-mesh for the field's response in a reduced basis): 2.4 min on 16 vCPUs (AMD EPYC).", "Our DFT code, r²SCAN DFPT permittivity and Born charges with their ground state (2 atoms, 8×8×8 k-mesh): 2 s on 4 vCPUs (Intel Xeon).", "pydefect, image-charge correction, 2 runs: 2 s each on 4 vCPUs (AMD EPYC).", "Its runs, timed or not, include those on its reference."]}}